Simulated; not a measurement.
{"formula": "CaSnS2", "space_group": "P2_1/c", "property": "orbital make-up of the electronic states", "method": {"name": "r²SCAN, with Löwdin's projections of the states", "program": "our DFT code", "known_error": "In our tests on 61 crystals, our DFT code and VASP agreed within 0.05 eV on a centre and 1 point on a share nine times in ten, but another choice of orbitals often changes a share by 10 to 60% of itself, and typically moves a centre by 0.1 eV, or by 0.3 for an early metal's d and 0.7 for a metal's p."}, "notes": ["Our DFT code projects the states on free atoms' orbitals, made orthogonal by Löwdin's method, and our own script averages over energy, so counts and shares are approximate.", "A shell's centre is the mean energy of the middle 80% of its filled states, over all its element's atoms, and its marks are the means around their 10% and 90% points. Its count includes its share of the bonds, so a formally empty shell has one too.", "Energies are from the valence-band top, and states are counted down to −17 eV. A shell may have gaps between its marks, so its centre is a mean and needn't be a level. Weight in a distant band can pull a mark far out, and the centre too.", "The shares of the highest filled and the lowest empty state are means over any states that are degenerate with them. Those within 0.3 eV can differ, since a flatter band nearby can outweigh that state.", "The rest of the states lies in shells that aren't named, such as most elements' outer s, or in no orbital, as between the atoms. Most metals' empty p shells aren't projected on, so their neighbours' counts and shares take in part of that weight.", "The empty d shell of Ca is projected on for the shares, and not for the counts.", "The d shell of Ca is wide enough to take in part of the neighbours' states, so its weight in the filled states can be too high.", "These states are calculated without spin–orbit coupling, which would split Sn 5p."], "values": {"filled_shells": {"Sn 5s": {"electrons_per_atom": 1.8, "centre_eV": -5.88, "lower_mark_eV": -10.4, "upper_mark_eV": -1.0}, "Sn 5p": {"electrons_per_atom": 1.9, "centre_eV": null, "lower_mark_eV": null, "upper_mark_eV": -1.2}, "S 3p": {"electrons_per_atom": 5.0, "centre_eV": -3.37, "lower_mark_eV": -5.5, "upper_mark_eV": -1.9}}, "shares_within_0.3_eV_of_the_valence_band_top_percent": {"S 3p": 36, "Sn 5s": 32, "Sn 5p": 26, "Ca 3d": 3, "the rest": 3}, "shares_within_0.3_eV_of_the_conduction_band_bottom_percent": {"Sn 5p": 64, "Ca 3d": 8, "S 3p": 7, "Sn 5s": 6, "the rest": 14}, "shares_of_the_highest_filled_state_percent": {"S 3p": 37, "Sn 5s": 34, "Sn 5p": 25, "Ca 3d": 2, "the rest": 2}, "shares_of_the_lowest_empty_state_percent": {"Sn 5p": 75, "Ca 3d": 6, "S 3p": 3, "Sn 5s": 3, "the rest": 13}}, "structure": {"cell": {"a": 5.816, "b": 11.506, "c": 5.811, "beta": 93.58}, "sites": [["Ca", "4e", 0.0191, 0.1267, 0.2676], ["Sn", "4e", 0.5068, 0.1244, 0.7915], ["S", "4e", 0.0538, 0.1234, 0.7664], ["S", "4e", 0.4802, 0.6474, 0.1575]], "relaxed_in": "r²SCAN", "starting_structure": "a calculated one from the Open Quantum Materials Database"}, "ground_state": {"method": "r²SCAN", "program": "our DFT code", "energy_above_hull_meV_per_atom": 41, "magnetic_order": "none"}, "notes_on_the_results": {"notes": ["Part of Sn 5p lies far down, among the s bands, which pull its lower mark down to −13.3 eV, and can pull its centre too, which comes out at −4.86 eV, so neither is given as a value.", "The remaining notes are on the crystal's structure and ground state.", "At its size, the gap in r²SCAN is typically 20 to 40% too narrow, by our tests, and can be under half the real one."]}, "run_times": {"this_property": ["Our DFT code, r²SCAN single point with density of states, 2 runs (16 atoms, 75 k-points, 500-point k-mesh for the density of states): 26 to 59 s each on 16 vCPUs.", "Of these, the runs added for the analysis of the shells (methods run: r²SCAN) used 6.9 vCPU-minutes.", "Of these, the runs added for the analysis of the band edges (methods run: r²SCAN) used 16 vCPU-minutes.", "A calculation may also rest on runs that weren't added for it."]}}